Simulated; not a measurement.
{"formula": "C11H16N2O2S", "space_group": "P-1", "property": "refractive index and optical absorption", "method": {"name": "r²SCAN+rVV10 by independent particles, moved to HSE06's gap, without excitons, local fields, phonons or spin–orbit coupling", "program": "dft", "known_error": "In our tests on three crystals of molecules or rare-gas atoms the refractive index was 6 to 9% too high, partly because their relaxed cells are denser than the measured ones."}, "notes": ["Local fields, which are strong in a molecule or a molecular ion, would lower the index most along its bonds, and can halve the birefringence, though they hardly changed a carbonate's.", "The onsets rest on HSE06's gap, which is too narrow in such crystals, and leave out excitons, which lower a real edge and so take back much of that error, or reverse it. In our two tests, that gap lay 0.3 and 0.4 eV above the measured edge of absorption.", "Coordinates of k are in the reciprocal axes of the conventional cell.", "The remaining notes are on the crystal's structure and ground state.", "In a crystal of molecules, the gap in r²SCAN+rVV10 was typically 35 to 45% narrower than by G₀W₀ in our tests."], "values": {"refractive_index_at_long_wavelengths": 1.72, "electronic_permittivity": 2.97, "refractive_index_at_589_nm": 1.76, "refractive_index_at_589_nm_by_polarisation": {"at 62° from a": 1.62, "at 24° from c": 1.79, "at 33° from a": 1.86}, "birefringence_at_long_wavelengths": 0.211, "birefringence_at_589_nm": 0.242, "abbe_number": 29, "onset_of_direct_absorption_at_1_per_μm_eV": 4.36, "onset_above_band_gap_eV": 0.08, "onset_of_direct_absorption_at_10_per_μm_eV": 4.49, "direct_absorption_at_589_nm_per_μm": 0, "efficiency_of_an_ideal_solar_cell_0.5_μm_thick_by_direct_absorption_percent": 0.0}, "structure": {"cell": {"a": 7.747, "b": 8.722, "c": 9.046, "alpha": 104.7, "beta": 95.45, "gamma": 111.09}, "sites": [["C", "2i", 0.0069, 0.2134, 0.1437], ["C", "2i", 0.0365, 0.9519, 0.6787], ["C", "2i", 0.0536, 0.1003, 0.2062], ["C", "2i", 0.1263, 0.7251, 0.8052], ["C", "2i", 0.1274, 0.4344, 0.7832], ["C", "2i", 0.1686, 0.8902, 0.6248], ["C", "2i", 0.2152, 0.7735, 0.6851], ["C", "2i", 0.2627, 0.4179, 0.6754], ["C", "2i", 0.2702, 0.5184, 0.5598], ["C", "2i", 0.4458, 0.2093, 1.0018], ["C", "2i", 0.4695, 0.8004, 0.5439], ["H", "2i", -0.0172, 0.386, 0.7165], ["H", "2i", 0.0025, 0.0415, 0.63], ["H", "2i", 0.0723, 0.256, 0.0529], ["H", "2i", 0.1245, 0.3588, 0.8627], ["H", "2i", 0.1558, 0.051, 0.1649], ["H", "2i", 0.129, 0.4713, 0.4864], ["H", "2i", 0.2352, 0.9311, 0.5335], ["H", "2i", 0.2136, 0.2812, 0.6084], ["H", "2i", 0.3609, 0.4926, 0.4803], ["H", "2i", 0.3454, 0.1386, 0.8905], ["H", "2i", 0.4043, 0.4556, 0.7429], ["H", "2i", 0.3995, 0.7772, 0.4238], ["H", "2i", 0.4121, 0.3139, 0.0683], ["H", "2i", 0.4139, 0.2413, 0.4624], ["H", "2i", 0.4487, 0.1218, 0.0684], ["H", "2i", 0.4714, 0.0618, 0.3929], ["O", "2i", 0.2938, 0.8428, 0.1366], ["O", "2i", 0.3239, 0.5625, 0.1043], ["N", "2i", 0.1707, 0.6127, 0.8784], ["N", "2i", 0.3455, 0.7074, 0.6312], ["S", "2i", 0.3292, 0.7009, 0.0427]], "relaxed_in": "r²SCAN+rVV10", "starting_structure": "a measured one from the Crystallography Open Database"}, "ground_state": {"method": "r²SCAN+rVV10", "program": "dft", "energy_above_hull_meV_per_atom": 195, "magnetic_order": "none"}, "notes_on_the_results": {"notes": ["Every transition is moved up by 0.89 eV, which makes the least direct gap 4.36 eV, as in HSE06. The band gap in HSE06 is 4.29 eV, and without phonons nothing is absorbed between the two.", "The transition across r²SCAN+rVV10's least direct gap, at the zone-boundary point k = (0, 0.5, 0), is forbidden or nearly so: its Kane energy 2|p|²/m is under 0.01 eV. The first transition at that point whose mean Kane energy is 1 eV or more lies 0.94 eV higher.", "Some polarisation reaches 1 per μm at 4.36 eV, and at 6.15 eV all of them do, a spread of 1.78 eV. The first polarisation lies at 24° from c and the last at 64° from a, 84° apart. In between, the strongest absorption falls back to 0.84 per μm, at 5.37 eV.", "Up to 11 eV, the mean ε₂, smoothed by 0.1 eV, has peaks of 1.9 at 4.8 eV, 1.5 at 5.2 eV, 1.0 at 5.7 eV and 2.8 at 6.2 eV.", "The remaining notes are on the crystal's structure and ground state.", "Its volume ends 5% smaller than in the measured structure from which it began. The calculation leaves out thermal and zero-point expansion."]}, "run_times": {"this_property": ["HSE06 single point with band energies (64 atoms, 12 k-points, bands at 6 k-points): 28 s on 16 vCPUs (Intel Xeon).", "r²SCAN+rVV10 single point with independent-particle optics (64 atoms, 36 k-points, 229 bands, k·p interpolation between the k-points): 36 s on 16 vCPUs (AMD EPYC).", "r²SCAN+rVV10 single point with independent-particle optics (64 atoms, 36 k-points, 1 k-point for the optics, 86 empty bands): 26 s on 16 vCPUs (AMD EPYC).", "Together these used 24 vCPU-minutes."]}}